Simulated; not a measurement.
{"formula": "RbErTe4", "space_group": "P4/nbm", "property": "refractive index and optical absorption", "method": {"name": "r²SCAN+rVV10 by independent particles, moved to HSE06's gap, without excitons, local fields, phonons or spin–orbit coupling", "program": "our DFT code", "known_error": "We have no test with 4f electrons held in the core, and in our tests on 54 other crystals with direct gaps over 1.2 eV, it missed the refractive index measured below the gap by 3% on average."}, "notes": ["Local fields, which are strong in a molecule or a molecular ion, would lower the index most along its bonds, and can halve the birefringence. If p, d or f levels of Te form a band edge, spin–orbit coupling mixes them, which can brighten a weak or forbidden transition, though not one that parity forbids. The 4f electrons of Er are held in the core, so every transition from or to them is missing, and the real crystal can absorb light below these onsets.", "The onsets share the error of HSE06's gap. In our tests on six semiconductors with 4f electrons in the core, HSE06's gap was narrower than the measured one, mostly an edge of absorption, by 0.35 eV on average and by up to 0.6.", "The remaining notes are on the crystal's structure and ground state.", "Er is calculated as trivalent, with its 4f electrons held in the core, so their moment and levels are left out. Its PAW file is pslibrary's, regenerated with an added f projector that was set by agreement with VASP.", "Without spin–orbit coupling, a narrow gap in r²SCAN+rVV10 of a compound of Sb, Te, Hg or Tl can be too wide as well as too narrow.", "The ground state's values with spin–orbit coupling are our DFT code's without it, plus the changes that VASP finds in r²SCAN, since our DFT code can't add it with our PAW files that hold 4f electrons in the core."], "caution": "Some of these results are doubtful; see the notes after them.", "values": {"refractive_index_at_long_wavelengths": 3.04, "electronic_permittivity": 9.26, "refractive_index_at_589_nm": 4.24, "refractive_index_at_589_nm_by_polarisation": {"across c": 4.86, "along c": 2.58}, "birefringence_at_long_wavelengths": 0.932, "birefringence_at_589_nm": 2.279, "abbe_number": null, "onset_of_direct_absorption_at_1_per_μm_eV": 1.9, "onset_above_band_gap_eV": 1.27, "onset_of_direct_absorption_at_10_per_μm_eV": 1.96, "direct_absorption_at_589_nm_per_μm": 13, "efficiency_of_an_ideal_solar_cell_0.5_μm_thick_by_direct_absorption_percent": 5.3}, "structure": {"origin_choice": 2, "cell": {"a": 6.805, "c": 8.946}, "sites": [["Rb", "2a", 0.25, 0.25, 0], ["Er", "2b", 0.25, 0.25, 0.5], ["Te", "8m", 0.1043, 0.8957, 0.2986]], "relaxed_in": "r²SCAN+rVV10", "starting_structure": "a calculated one, made by putting other elements into a structure from the Materials Project or the Crystallography Open Database and relaxing it with the learned potential PET-OMat"}, "ground_state": {"method": "r²SCAN+rVV10", "program": "our DFT code", "energy_above_hull_meV_per_atom": 0, "magnetic_order_without_4f_moments": "none"}, "notes_on_the_results": {"notes": ["Every transition is moved up by 0.37 eV, which makes the least direct gap 1.56 eV, as in HSE06. The band gap in HSE06 is 0.63 eV, and without phonons nothing is absorbed between the two.", "The transition across r²SCAN+rVV10's least direct gap, at Γ, is forbidden or nearly so: its Kane energy 2|p|²/m is under 0.01 eV. The first transition at that point whose mean Kane energy is 1 eV or more lies 0.61 eV higher.", "Direct absorption that is under 1 per μm, but can still matter in a thick piece, begins at the least direct gap of 1.56 eV.", "The polarisations' onsets lie close together: their spread, from where one reaches 1 per μm to where all do, is 0.03 eV.", "Up to 9 eV, the mean ε₂, smoothed by 0.1 eV, has peaks of 13 at 3.1 eV, 9.8 at 4.0 eV and 8.5 at 5.6 eV.", "Light of 589 nm lies above the direct gap, so the index there is the real part of a complex one, which we haven't tested and which can change fast with the wavelength. The mean index doesn't rise from 656 nm to 486, where it is 3.98 and 3.35, so it has no Abbe number.", "Sunlight (AM1.5G) offers 61.3 mA/cm² above the band gap of 0.63 eV, of which a film 500 nm thick on a mirror, with no reflection at its front, absorbs 17.5 by direct transitions. With only the radiative loss of a perfect absorber with that gap, a film's efficiency would be 5.3%. With so indirect a gap a real film also absorbs with a phonon's help, as silicon does, and could be far more efficient.", "Spin–orbit coupling, which is left out, narrows the least direct gap by an estimated 0.06 eV, and may move the onsets by as much."]}, "run_times": {"this_property": ["Our DFT code, HSE06 single point with band energies (12 atoms, 32 k-points, bands at 1 k-point): 2.7 min on 16 vCPUs (Intel Xeon).", "Our DFT code, r²SCAN+rVV10 single point with independent-particle optics (12 atoms, 100 k-points, 165 bands, k·p interpolation between the k-points): 3.3 min on 4 vCPUs (Intel Xeon).", "Our DFT code, r²SCAN+rVV10 single point with independent-particle optics (12 atoms, 100 k-points, 1 k-point for the optics, 31 empty bands): 73 s on 4 vCPUs (Intel Xeon).", "Together these used 62 vCPU-minutes."]}}